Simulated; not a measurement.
{"formula": "Y4Au3Sn", "space_group": "Pmm2", "property": "relaxed structure and formation energy", "method": {"name": "r²SCAN", "program": "our DFT code", "known_error": "On alloys and other crystals with few anions or none in our tests, it missed measured formation enthalpies by 0.05 eV per atom and volumes by 1.5% on average. Its competing phases and elements may have used any of our builds. Put on one zero, their energies agreed within 0.13 meV per atom in nine of ten, but about one magnetic run in fifty ended in another state."}, "notes": ["A learned potential took the relaxation's first steps, and DFT finished it. No distortion of lower symmetry was looked for, except any that an order of spins or orbitals brings, so the crystal may be unstable against one.", "The values with spin–orbit coupling rest on a further run, with no atom moved. All the others leave it out. In our tests on six compounds, our DFT code and VASP differed by 0.01 eV per atom on average in the coupling's effect on the formation energy.", "The hull is built from a list of measured and predicted phases of these elements, in the same method. Most of those were relaxed by a learned potential and then loosely by DFT, which in a few left the potential's cell as it was.", "In our tests the cohesive energies of 22 transition metals missed by 0.4 eV per atom on average, and a compound carries its elements' errors in proportion.", "The states at the Fermi level are averaged over about 0.1 eV.", "A label such as Y1 counts that element's sites, in the structure's order.", "The formation energy is relative to hcp Y (ferromagnetic in r²SCAN, unlike the real metal; the moments lower that metal by about 40 meV per Y atom), fcc Au and grey Sn.", "Our list of phases has no other structure of this formula, so none was compared.", "r²SCAN puts grey tin, the reference for Sn, about 0.1 eV per atom too far below white tin, the metal (against the real difference in Mehl et al., arXiv:2010.07168). So a metal's formation energy can be about 0.1 eV too high for each Sn atom, as our fit to measured intermetallics also finds, with a wide scatter. That changes its energy above the hull only where elemental Sn is a competing phase."], "structure": {"cell": {"a": 3.912, "b": 4.56, "c": 11.149}, "sites": [["Y", "1a", 0, 0, 0], ["Y", "1b", 0, 0.5, 0.296], ["Y", "1c", 0.5, 0, 0.5098], ["Y", "1d", 0.5, 0.5, 0.7764], ["Au", "1a", 0, 0, 0.7332], ["Au", "1b", 0, 0.5, 0.5614], ["Au", "1c", 0.5, 0, 0.2391], ["Sn", "1d", 0.5, 0.5, 0.0653]], "relaxed_in": "r²SCAN", "before_relaxation": {"source": "a calculated one from the Alexandria database", "space_group": "Pmm2", "cell": {"a": 3.833, "b": 4.674, "c": 11.221}, "sites": [["Y", "1a", 0, 0, 0], ["Y", "1b", 0, 0.5, 0.3002], ["Y", "1c", 0.5, 0, 0.5122], ["Y", "1d", 0.5, 0.5, 0.7804], ["Au", "1a", 0, 0, 0.734], ["Au", "1b", 0, 0.5, 0.5643], ["Au", "1c", 0.5, 0, 0.2414], ["Sn", "1d", 0.5, 0.5, 0.0673]]}}, "values": {"formation_energy_eV_per_atom": -0.91, "energy_above_hull_meV_per_atom": 33, "cohesive_energy_eV_per_atom": 4.66, "band_gap_eV": 0.0, "states_at_fermi_level_per_eV_per_atom": 0.65, "unenhanced_sommerfeld_coefficient_mJ_per_K2_per_mol_of_atoms": 1.53, "density_g_per_cm3": 8.89, "volume_Å3_per_atom": 24.86, "magnetic_order": "none", "formation_energy_with_spin_orbit_eV_per_atom": -0.94, "band_gap_with_spin_orbit_eV": 0.0, "states_at_fermi_level_with_spin_orbit_per_eV_per_atom": 0.65, "dimensions_of_bonding": 3, "is_polar": true, "nearest_neighbours_Å": {"Y–Au": 2.96, "Au–Sn": 2.99}, "neighbours": {"Y1": "3 Au (1 at 2.97 and 2 at 3.31 Å) and 4 Sn at 3.09 Å", "Y2": "5 Au (1 at 2.96 and 4 at 3.07 Å) and 2 Sn at 3.23 Å", "Y3": "7 Au (1 at 3.02, 4 at 3.06 and 2 at 3.17 Å)", "Y4": "6 Au (4 at 3.04 and 2 at 3.09 Å) and 1 Sn at 3.22 Å", "Au1 and Au2": "7 Y at 2.96 to 3.17 Å and 2 Au at 2.98 Å", "Au3": "2 Sn at 2.99 Å and 7 Y (1 at 3.02, 4 at 3.07 and 2 at 3.31 Å)", "Sn": "2 Au at 2.99 Å and 7 Y (4 at 3.09, 1 at 3.22 and 2 at 3.23 Å)"}, "shortest_distances_of_other_pairs_Å": {"Y–Y": 3.75, "Sn–Sn": 3.91}, "lowest_mixture_of_other_formulas": [{"formula": "YAu", "space_group": "Cmcm", "share_of_atoms": 0.7, "formation_energy_eV_per_atom": -0.957, "structure_is_from": "the Materials Project"}, {"formula": "Y5Sn4", "space_group": "Pnma", "share_of_atoms": 0.225, "formation_energy_eV_per_atom": -0.891, "structure_is_from": "the Materials Project"}, {"formula": "YAuSn", "space_group": "F-43m", "share_of_atoms": 0.075, "formation_energy_eV_per_atom": -0.963, "structure_is_by_analogy": true}], "energy_above_that_mixture_meV_per_atom": 33}, "notes_on_the_results": {"notes": ["The YAuSn in the mixture lies 51 meV per atom below a measured form, which is in space group P6_3mc (COD 1510305).", "No lower state came from starting with parallel or opposed spins."]}, "run_times": {"relaxation_and_ground_state": ["The learned potential PET-MAD, first guess at the structure, which DFT may not use (8 atoms): 13 s on 4 vCPUs (AMD EPYC).", "Our DFT code, r²SCAN single point, 13 runs (8 atoms): from 14 s (168 k-points, light settings) to 37 s (168 k-points, spin-polarised, light settings) on 4 vCPUs (AMD EPYC), summing to 6.2 min.", "Our DFT code, r²SCAN relaxation (8 atoms, 192 k-points, 5 steps): 10 s on 16 vCPUs (AMD EPYC).", "Our DFT code, r²SCAN single point with band energies (8 atoms, 240 k-points, bands at 225 k-points): 11 s on 16 vCPUs (AMD EPYC).", "Our DFT code, r²SCAN single point with density of states (8 atoms, 120 k-points, 960-point k-mesh for the density of states): 15 s on 16 vCPUs (AMD EPYC).", "Our DFT code, r²SCAN+SOC single point with density of states (8 atoms, 120 k-points, 960-point k-mesh for the density of states): 34 s on 16 vCPUs (AMD EPYC).", "Together these used 44 vCPU-minutes."]}}